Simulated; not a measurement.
{"formula": "Hg(AsF6)F", "space_group": "P2_1/c", "property": "effective masses", "method": {"name": "r²SCAN+rVV10 without spin–orbit coupling or phonons, as the bare bands' conductivity masses, averaged over each edge's carriers at 300 K", "program": "The DFT code and BoltzTraP2 26.3.1", "known_error": "We have no test on bands as narrow as its holes', whose masses depend strongly on the functional, and whose real carriers often hop as small polarons, while in our tests the electrons' masses of 12 semiconductors were 8% off HSE06's."}, "notes": ["A carrier's mass is the harmonic mean over directions.", "The distance to the next band is the least at one k-point, among the states within 0.1 eV of the edge.", "Spin–orbit coupling on its heavy atoms can change the masses markedly.", "Coordinates of k are in the reciprocal axes of the conventional cell.", "The remaining notes are on the crystal's structure and ground state.", "The gap of a halide in r²SCAN+rVV10 is typically 25 to 35% too narrow, by our tests.", "With spin–orbit coupling a gap in r²SCAN+rVV10 is usually too narrow, so it needn't be nearer the real one than the gap without."], "caution": "Some of these results are doubtful; see the notes after them.", "structure": {"cell": {"a": 7.121, "b": 9.446, "c": 7.824, "beta": 107.1}, "sites": [["Hg", "4e", 0.1972, 0.2503, 0.4087], ["As", "4e", 0.3232, 0.5691, 0.6989], ["F", "4e", 0.1521, -0.002, 0.3004], ["F", "4e", 0.1926, 0.7269, 0.6615], ["F", "4e", 0.1457, 0.1804, 0.6437], ["F", "4e", 0.1795, -0.0087, -0.0104], ["F", "4e", 0.4695, 0.6285, 0.9033], ["F", "4e", 0.4372, 0.0956, 0.2325], ["F", "4e", 0.4909, 0.6325, 0.5958]], "relaxed_in": "r²SCAN+rVV10", "starting_structure": "a measured one from the Crystallography Open Database"}, "values": {"electron_mass_mₑ": 0.61, "electron_masses_by_direction_mₑ": {"along c": 0.42, "normal to the bc plane": 0.76, "along b": 0.82}, "electron_density_of_states_mass_mₑ": 0.63, "effective_density_of_conduction_states_at_300_K_per_cm3": 1.2e+19, "conduction_bottom_at": "Γ", "distance_to_the_next_conduction_band_eV": 0.71, "hole_mass_mₑ": 10, "hole_masses_by_direction_mₑ": {"at 9° from c": 5.9, "along b": 13, "at 9° from the normal to the bc plane": 23}, "hole_density_of_states_mass_mₑ": 12, "effective_density_of_valence_states_at_300_K_per_cm3": 9.9e+20, "valence_top_at": "near k = (0.45, 0, −0.22)", "distance_to_the_next_valence_band_eV": 0.0}, "ground_state": {"method": "r²SCAN+rVV10", "program": "dft", "energy_above_hull_meV_per_atom": 0, "magnetic_order": "none"}, "notes_on_the_results": {"notes": ["HSE06 puts the valence top at zone-boundary point k = (0.5, 0, 0), so the holes' masses may differ from these.", "The remaining notes are on the crystal's structure and ground state.", "Its volume ends 6% smaller than in the measured structure from which it began. The calculation leaves out thermal and zero-point expansion.", "The ground state's band edges weren't searched for again with spin–orbit coupling, so its gap with that may be too wide."]}, "run_times": {"this_property": ["r²SCAN+rVV10 single point with band energies, 7 runs (36 atoms, 20 k-points): from 8 s (bands at 1 k-point) to 1.9 min (bands at 320 k-points) on 16 vCPUs (AMD EPYC), summing to 5.6 min.", "BoltzTraP2, band interpolation and Boltzmann transport (36 atoms, 6 bands, 610 irreducible k-points): 19 s on 4 vCPUs (AMD EPYC).", "Together these used 91 vCPU-minutes."]}}